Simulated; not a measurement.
{"formula": "PdGeTeO6", "space_group": "P-31c", "property": "relaxed structure and formation energy", "method": {"name": "r²SCAN", "program": "dft", "known_error": "On oxides and halides in our tests, it missed measured formation enthalpies by 0.07 eV per atom and volumes by 1% on average. Its competing phases and elements may have used any of our builds. Put on one zero, their energies agreed within 0.13 meV per atom in nine of ten, but about one magnetic run in fifty ended in another state."}, "notes": ["A learned potential took the relaxation's first steps, and DFT finished it. No distortion of lower symmetry was looked for, except any that an order of spins or orbitals brings, so the crystal may be unstable against one.", "The values with spin–orbit coupling rest on a further run, with no atom moved and the spins started along c. All the others leave it out.", "The hull is built from a list of measured and predicted phases of these elements, in the same method. Most of those were relaxed by a learned potential and then loosely by DFT, which in a few left the potential's cell as it was.", "In our tests the cohesive energies of 22 transition metals missed by 0.4 eV per atom on average, and a compound carries its elements' errors in proportion.", "Our list of phases has no other structure of this formula, so none was compared.", "r²SCAN can choose the wrong magnetic order, or give one to a crystal that really has none."], "caution": "Some of these results are doubtful; see the notes after them.", "structure": {"cell": {"a": 5.045, "c": 9.335}, "sites": [["Pd", "2b", 0, 0, 0], ["Ge", "2c", "1/3", "2/3", 0.25], ["Te", "2d", "2/3", "1/3", 0.25], ["O", "12i", 0.0051, 0.3689, 0.1381]], "relaxed_in": "r²SCAN", "before_relaxation": {"source": "a calculated one from the Alexandria database", "space_group": "P-31c", "cell": {"a": 5.118, "c": 9.448}, "sites": [["Pd", "2b", 0, 0, 0], ["Ge", "2c", "1/3", "2/3", 0.25], ["Te", "2d", "2/3", "1/3", 0.25], ["O", "12i", 0.0052, 0.3697, 0.1371]]}}, "values": {"formation_energy_eV_per_atom": -1.121, "energy_above_hull_meV_per_atom": 30, "cohesive_energy_eV_per_atom": 4.15, "band_gap_eV": 1.89, "gap_is_direct": false, "least_direct_gap_eV": 1.95, "density_g_per_cm3": 6.5, "volume_Å3_per_atom": 11.43, "magnetic_order": "antiferromagnetic", "kind_of_order_is_decided_in_this_method": true, "net_moment_μB_per_formula_unit": 0.0, "formation_energy_with_spin_orbit_eV_per_atom": -1.113, "band_gap_with_spin_orbit_eV": 1.85, "dimensions_of_bonding": 3, "is_polar": false, "nearest_neighbours_Å": {"Ge–O": 1.9, "Te–O": 1.93, "Pd–O": 2.25}, "neighbours": {"Pd": "6 O at 2.25 Å [PdO₆ octahedron]", "Ge": "6 O at 1.90 Å [GeO₆ octahedron, angles 82 to 93°]", "Te": "6 O at 1.93 Å [TeO₆ octahedron, angles 80 to 94°]", "O": "1 Ge at 1.90 Å, 1 Te at 1.93 Å (Ge–O–Te 99°) and 1 Pd at 2.25 Å"}, "shortest_distances_of_other_pairs_Å": {"Pd–Ge": 3.73}, "lowest_mixture_of_other_formulas": [{"formula": "TeO3", "space_group": "R-3c", "share_of_atoms": 0.444, "formation_energy_eV_per_atom": -0.932, "structure_is_from": "the Materials Project"}, {"formula": "GeO2", "space_group": "P4_2/mnm", "share_of_atoms": 0.333, "formation_energy_eV_per_atom": -1.818, "structure_is_from": "the Materials Project"}, {"formula": "PdO", "space_group": "P4_2/mmc", "share_of_atoms": 0.222, "formation_energy_eV_per_atom": -0.586, "structure_is_from": "the Materials Project"}], "energy_above_that_mixture_meV_per_atom": 30}, "notes_on_the_results": {"notes": ["Through its 6 O, Pd shares corners with 6 Ge and 6 Te. Through its 6 O, Ge shares edges with 3 Te, and corners with 6 Pd. Through its 6 O, Te shares edges with 3 Ge, and corners with 6 Pd.", "The formation energy is relative to fcc Pd (ferromagnetic in r²SCAN, unlike the real metal; the moments lower that metal by about 10 meV per Pd atom), diamond Ge, trigonal Te and O₂ molecules.", "The band gap is indirect, from a point near k = (0.11, 0.11, 0.3) to a point near k = (0.32, −0.15, 0.39). At their nearest, the two edges' k-points lie 0.24 Å⁻¹ apart. The least direct gap lies at a point near k = (0.17, 0.12, 0.4). Here k is in the reciprocal axes of the conventional cell.", "Without a U, the gap in r²SCAN of a compound with moments on an open d shell can be several times too narrow."]}, "run_times": {"relaxation_and_ground_state": ["The learned potential PET-MAD, first guess at the structure, which DFT may not use (18 atoms): 10 s on 4 vCPUs (Intel Xeon).", "r²SCAN single point, 6 runs (18 atoms): from 6 s (48 k-points, light settings) to 13 s (96 k-points, spin-polarised, light settings) on 4 vCPUs (AMD EPYC), summing to 61 s.", "r²SCAN single point, 7 runs (spin-polarised): from 13 s (36 atoms, 24 k-points, light settings) to 35 s (72 atoms, 24 k-points, light settings) on 16 vCPUs (AMD EPYC), summing to 2.4 min.", "r²SCAN relaxation, 2 runs (18 atoms, 48 k-points, spin-polarised, 5 steps): 10 s each on 16 vCPUs (AMD EPYC).", "r²SCAN single point with band energies, 3 runs (18 atoms, 256 k-points, spin-polarised): from 18 s (bands at 42 k-points) to 26 s (bands at 87 k-points) on 16 vCPUs (AMD EPYC), summing to 65 s.", "r²SCAN single point with band energies (18 atoms, 48 k-points, bands at 16 k-points, spin-polarised): 18 s on 4 vCPUs (AMD EPYC).", "r²SCAN+SOC single point with band energies (18 atoms, 48 k-points, bands at 16 k-points): 49 s on 16 vCPUs (AMD EPYC).", "Together these used 80 vCPU-minutes."]}}